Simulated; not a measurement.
{"formula": "TaNi4Au", "space_group": "F-43m", "property": "Bader charges", "method": {"name": "r²SCAN, with Bader's analysis of the density", "program": "our DFT code", "known_error": "In our tests on over 100 crystals, our DFT code's and VASP's mean charges of an element differed by 0.01 e in the median, and by about 0.3 e at most, in perchlorates, where our DFT code's match a calculation with all the electrons."}, "notes": ["A Bader charge is not an oxidation state: in a salt it's usually smaller, and in an alloy it also counts how the atoms share the space.", "Our own script averages the atoms' charges, and gives any maximum of the density on a bond between two like atoms of a non-metal or metalloid to those atoms.", "Electrons between the atoms, as in an electride, count as an atom's unless the density has a maximum there.", "The values leave out spin–orbit coupling."], "values": {"mean_charges_e": {"Ta": 1.55, "Ni": -0.22, "Au": -0.68}, "mean_basin_volumes_Å3": {"Ta": 13.0, "Ni": 10.9, "Au": 17.7}}, "structure": {"cell": {"a": 6.669}, "sites": [["Ta", "4a", 0, 0, 0], ["Ni", "16e", 0.6251, 0.6251, 0.6251], ["Au", "4c", 0.25, 0.25, 0.25]], "relaxed_in": "r²SCAN", "starting_structure": "a calculated one from the Alexandria database"}, "ground_state": {"method": "r²SCAN", "program": "our DFT code", "energy_above_hull_meV_per_atom": 0, "magnetic_order": "none"}, "run_times": {"this_property": ["Our DFT code, r²SCAN single point with Bader charges (6 atoms, 11×11×11 k-mesh): 17 s on 4 vCPUs (AMD EPYC)."]}}